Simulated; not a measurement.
{"material": "monolayer GeS on TiC(100)", "family": "contacts to monolayer semiconductors", "design": {"channel": "GeS", "contact": "TiC", "face": null}, "system": "monolayer GeS on TiC(100)", "channel": "GeS", "contact": "TiC", "contact_structure": "rock salt", "contact_face": "(100)", "method": "One unstrained sheet on a slab of the contact, relaxed in r²SCAN+rVV10 by our DFT code, with 0.1 eV of Gaussian smearing, from a structure that the learned potential PET-MAD had chosen and relaxed. The free sheet's HSE06 band edges, with spin–orbit shifts from r²SCAN in VASP, are placed by the electrostatic potential at the sheet's innermost atoms. The values are the cells' weighted mean.", "check_against_measurements": {"summary": "Against published spectra of 18 monolayers on clean conductors (such as those of Bruix et al.), hole barriers were 0.20 eV off (root mean square, and 0.64 at worst), and the change from one channel to another 0.13 eV off, while three monolayer transistors' electron barriers (Xing et al. and Liu et al.) were 0.16 to 0.63 eV under the calculated ones. The change from one contact to another is much less sure: in those spectra it was 0.23 eV off, no better than predicting no change (0.20), and in devices, mostly of thicker flakes that were calculated as one sheet, it was 0.34 eV off against 0.42, a gain that rests on one laboratory's series, with only 5 of 14 large calculated changes measured at half their size or more. One more measured contact gave no result, as its relaxation didn't settle. A later comparison, with one spectrum each of MoSSe, WSSe, PtTe₂, phosphorene, arsenene and PbI₂ (such as that of Sakano et al.), was worse: their hole barriers were 0.38 eV off (0.73 for phosphorene), and a change of channel 0.41 eV, against 0.73 for predicting none. Beyond those, only the dichalcogenides of Mo and W, PtSe₂, InSe and GaSe were compared. The other properties, the metallic compounds and most of the other contacts weren't.", "properties": {"electron barrier": {"bar": "missed, with an error of 0.23 eV in a change of contact in spectra, against 0.20 for predicting no change, though it met the bar in devices and, over all the spectra, for a change of channel", "least_change_taken_as_resolved": "0.45 eV"}, "hole barrier": {"bar": "missed, with an error of 0.23 eV in a change of contact in spectra, against 0.20 for predicting no change, though it met the bar in devices and, over all the spectra, for a change of channel", "least_change_taken_as_resolved": "0.45 eV"}}, "failed": {"a barrier's change between two contacts, against spectra": "an error in a change of 0.23 eV, against a bar of 0.40 and 0.20 for predicting no change, though it beat that against devices"}}, "limits": "This is an ideal, clean and static contact to an undoped sheet, unlike a metal that is evaporated straight onto one. The free sheet's edges are moved rigidly, which leaves out the contact's screening of the gap and the mixing of their states. Barriers read from transistors can be far lower. Only pure Fe, Co and Ni have spin, and no charge density wave is looked for, though a contact's free top layer can relax into one. The sheet can shift one thin slab's work function by up to about 0.3 eV.", "caution": "Some of these results are doubtful; see the notes after them.", "definitions": "The electron barrier is the sheet's conduction edge less the Fermi level, and the hole barrier the Fermi level less its valence edge. The spacing is between the two facing planes of atoms. The work of separation parts the two without letting either relax.", "free_sheet": {"structure": "puckered", "lattice_A": [3.532, 4.607], "ionisation_energy_eV": 5.555, "electron_affinity_eV": 3.155}, "values": {"electron_barrier_eV": 1.909, "hole_barrier_eV": 0.49, "work_function_of_slab_underside_eV": 4.684, "vacuum_level_change_on_adding_sheet_eV": 0.556, "rigid_work_of_separation_J_per_m2": 1.316, "spacing_between_outer_planes_A": 2.439}, "cells": [{"contact_thickness": "5 planes", "contact_strains": [0.0341, 0.0115], "area_A2": 97.64, "weight": 0.5, "values": {"electron_barrier_eV": 1.91, "hole_barrier_eV": 0.489, "work_function_of_slab_underside_eV": 4.691, "vacuum_level_change_on_adding_sheet_eV": 0.555, "rigid_work_of_separation_J_per_m2": 1.323, "spacing_between_outer_planes_A": 2.441}, "largest_force_eV_per_A": 0.037, "structure_from_learned_potential": {"cell_A": [[7.065, 0.0, 0.0], [0.0, 13.82, 0.0], [0.0, 0.0, 28.45]], "symbols": ["Ge", "Ge", "S", "S", "Ge", "Ge", "S", "S", "Ge", "Ge", "S", "S", "Ge", "Ge", "S", "S", "Ge", "Ge", "S", "S", "Ge", "Ge", "S", "S", "Ti", "Ti", "Ti", "Ti", "Ti", "Ti", "Ti", "Ti", "Ti", "Ti", "C", "C", "C", "C", "C", "C", "C", "C", "C", "C", "Ti", "Ti", "Ti", "Ti", "Ti", "Ti", "Ti", "Ti", "Ti", "Ti", "C", "C", "C", "C", "C", "C", "C", "C", "C", "C", "Ti", "Ti", "Ti", "Ti", "Ti", "Ti", "Ti", "Ti", "Ti", "Ti", "C", "C", "C", "C", "C", "C", "C", "C", "C", "C", "Ti", "Ti", "Ti", "Ti", "Ti", "Ti", "Ti", "Ti", "Ti", "Ti", "C", "C", "C", "C", "C", "C", "C", "C", "C", "C", "Ti", "Ti", "Ti", "Ti", "Ti", "Ti", "Ti", "Ti", "Ti", "Ti", "C", "C", "C", "C", "C", "C", "C", "C", "C", "C"], "positions_A": [[6.368, 13.502, 18.157], [8.746, 17.019, 20.745], [6.458, 13.892, 20.364], [8.654, 17.315, 18.298], [6.412, 18.63, 17.782], [7.751, 20.708, 21.314], [6.057, 19.179, 21.401], [7.697, 21.085, 18.644], [5.941, 22.592, 18.24], [8.063, 25.15, 20.594], [6.126, 23.735, 20.434], [8.021, 25.495, 18.252], [9.464, 13.506, 17.684], [12.564, 16.103, 20.591], [10.365, 15.475, 20.957], [12.347, 16.338, 18.14], [10.688, 17.843, 17.495], [11.415, 20.749, 21.418], [9.55, 19.192, 21.45], [11.434, 20.958, 18.972], [9.673, 22.316, 18.212], [11.411, 25.311, 20.509], [9.754, 23.479, 20.251], [11.491, 25.98, 18.176], [5.685, 2.686, 15.56], [2.823, 1.386, 15.488], [-0.043, 0.016, 15.516], [4.202, 5.634, 15.527], [1.394, 4.134, 15.533], [5.653, 9.67, 15.539], [2.841, 8.341, 15.525], [0.06, 6.97, 15.536], [4.282, 12.395, 15.538], [1.383, 11.034, 15.555], [2.13, 13.123, 15.665], [6.351, 11.742, 15.558], [3.534, 10.358, 15.564], [0.679, 2.05, 15.558], [4.934, 0.678, 15.562], [2.136, 6.229, 15.599], [6.391, 4.833, 15.754], [3.5, 3.431, 15.594], [0.715, 8.993, 15.589], [4.958, 7.599, 15.611], [0.706, 2.073, 13.436], [4.946, 0.691, 13.436], [2.12, 13.129, 13.436], [6.358, 4.837, 13.436], [3.532, 3.455, 13.436], [0.706, 8.983, 13.436], [4.946, 7.601, 13.436], [2.12, 6.219, 13.436], [6.358, 11.747, 13.436], [3.532, 10.365, 13.436], [4.239, 12.438, 13.463], [1.413, 11.056, 13.463], [5.652, 9.674, 13.463], [2.826, 1.382, 13.463], [0.0, 0.0, 13.463], [4.239, 5.528, 13.463], [1.413, 4.146, 13.463], [5.652, 2.764, 13.463], [2.826, 8.292, 13.463], [0.0, 6.91, 13.463], [2.826, 1.382, 11.298], [0.0, 0.0, 11.298], [4.239, 12.438, 11.298], [1.413, 4.146, 11.298], [5.652, 2.764, 11.298], [2.826, 8.292, 11.298], [0.0, 6.91, 11.298], [4.239, 5.528, 11.298], [1.413, 11.056, 11.298], [5.652, 9.674, 11.298], [6.358, 11.747, 11.301], [3.532, 10.365, 11.301], [0.706, 8.983, 11.301], [4.946, 0.691, 11.301], [2.12, 13.129, 11.301], [6.358, 4.837, 11.301], [3.532, 3.455, 11.301], [0.706, 2.073, 11.301], [4.946, 7.601, 11.301], [2.12, 6.219, 11.301], [4.946, 0.691, 9.161], [2.12, 13.129, 9.161], [6.358, 11.747, 9.161], [3.532, 3.455, 9.161], [0.706, 2.073, 9.161], [4.946, 7.601, 9.161], [2.12, 6.219, 9.161], [6.358, 4.837, 9.161], [3.532, 10.365, 9.161], [0.706, 8.983, 9.161], [1.413, 11.056, 9.154], [5.652, 9.674, 9.154], [2.826, 8.292, 9.154], [0.0, 13.82, 9.154], [4.239, 12.438, 9.154], [1.413, 4.146, 9.154], [5.652, 2.764, 9.154], [2.826, 1.382, 9.154], [0.0, 6.91, 9.154], [4.239, 5.528, 9.154], [0.0, 0.0, 7.092], [4.239, 12.438, 7.092], [1.413, 11.056, 7.092], [5.652, 2.764, 7.092], [2.826, 1.382, 7.092], [0.0, 6.91, 7.092], [4.239, 5.528, 7.092], [1.413, 4.146, 7.092], [5.652, 9.674, 7.092], [2.826, 8.292, 7.092], [3.532, 10.365, 7.0], [0.706, 8.983, 7.0], [4.946, 7.601, 7.0], [2.12, 13.129, 7.0], [6.358, 11.747, 7.0], [3.532, 3.455, 7.0], [0.706, 2.073, 7.0], [4.946, 0.691, 7.0], [2.12, 6.219, 7.0], [6.358, 4.837, 7.0]]}, "structure_after_dft": {"cell_A": [[7.065, 0.0, 0.0], [0.0, 13.82, 0.0], [0.0, 0.0, 28.45]], "symbols": ["Ge", "Ge", "S", "S", "Ge", "Ge", "S", "S", "Ge", "Ge", "S", "S", "Ge", "Ge", "S", "S", "Ge", "Ge", "S", "S", "Ge", "Ge", "S", "S", "Ti", "Ti", "Ti", "Ti", "Ti", "Ti", "Ti", "Ti", "Ti", "Ti", "C", "C", "C", "C", "C", "C", "C", "C", "C", "C", "Ti", "Ti", "Ti", "Ti", "Ti", "Ti", "Ti", "Ti", "Ti", "Ti", "C", "C", "C", "C", "C", "C", "C", "C", "C", "C", "Ti", "Ti", "Ti", "Ti", "Ti", "Ti", "Ti", "Ti", "Ti", "Ti", "C", "C", "C", "C", "C", "C", "C", "C", "C", "C", "Ti", "Ti", "Ti", "Ti", "Ti", "Ti", "Ti", "Ti", "Ti", "Ti", "C", "C", "C", "C", "C", "C", "C", "C", "C", "C", "Ti", "Ti", "Ti", "Ti", "Ti", "Ti", "Ti", "Ti", "Ti", "Ti", "C", "C", "C", "C", "C", "C", "C", "C", "C", "C"], "positions_A": [[6.367, 13.501, 18.159], [8.655, 16.843, 20.747], [6.569, 14.064, 20.346], [8.57, 17.193, 18.257], [6.455, 18.592, 17.823], [7.898, 20.546, 21.311], [6.146, 19.034, 21.341], [7.819, 21.059, 18.773], [6.047, 22.618, 18.366], [8.089, 25.193, 20.657], [6.185, 23.72, 20.536], [8.031, 25.506, 18.286], [9.509, 13.503, 17.743], [12.399, 16.091, 20.567], [10.282, 15.229, 20.778], [12.29, 16.393, 18.121], [10.607, 17.947, 17.558], [11.499, 20.59, 21.458], [9.667, 18.985, 21.297], [11.513, 20.987, 19.048], [9.757, 22.369, 18.319], [11.449, 25.296, 20.602], [9.797, 23.525, 20.383], [11.489, 25.938, 18.21], [5.652, 2.708, 15.532], [2.816, 1.37, 15.489], [-0.042, 0.023, 15.503], [4.205, 5.611, 15.511], [1.398, 4.115, 15.508], [5.664, 9.661, 15.526], [2.824, 8.339, 15.524], [0.037, 6.946, 15.514], [4.278, 12.388, 15.523], [1.39, 11.056, 15.545], [2.129, 13.116, 15.656], [6.356, 11.725, 15.546], [3.538, 10.353, 15.555], [0.674, 2.043, 15.529], [4.936, 0.665, 15.551], [2.134, 6.23, 15.587], [6.379, 4.82, 15.733], [3.492, 3.429, 15.588], [0.712, 8.978, 15.574], [4.956, 7.607, 15.585], [0.706, 2.073, 13.426], [4.946, 0.691, 13.426], [2.12, 13.129, 13.426], [6.358, 4.837, 13.426], [3.532, 3.455, 13.426], [0.706, 8.983, 13.426], [4.946, 7.601, 13.426], [2.12, 6.219, 13.426], [6.358, 11.747, 13.426], [3.532, 10.365, 13.426], [4.239, 12.438, 13.45], [1.413, 11.056, 13.45], [5.652, 9.674, 13.45], [2.826, 1.382, 13.45], [0.0, 0.0, 13.45], [4.239, 5.528, 13.45], [1.413, 4.146, 13.45], [5.652, 2.764, 13.45], [2.826, 8.292, 13.45], [0.0, 6.91, 13.45], [2.826, 1.382, 11.298], [0.0, 0.0, 11.298], [4.239, 12.438, 11.298], [1.413, 4.146, 11.298], [5.652, 2.764, 11.298], [2.826, 8.292, 11.298], [0.0, 6.91, 11.298], [4.239, 5.528, 11.298], [1.413, 11.056, 11.298], [5.652, 9.674, 11.298], [6.358, 11.747, 11.295], [3.532, 10.365, 11.295], [0.706, 8.983, 11.295], [4.946, 0.691, 11.295], [2.12, 13.129, 11.295], [6.358, 4.837, 11.295], [3.532, 3.455, 11.295], [0.706, 2.073, 11.295], [4.946, 7.601, 11.295], [2.12, 6.219, 11.295], [4.946, 0.691, 9.171], [2.12, 13.129, 9.171], [6.358, 11.747, 9.171], [3.532, 3.455, 9.171], [0.706, 2.073, 9.171], [4.946, 7.601, 9.171], [2.12, 6.219, 9.171], [6.358, 4.837, 9.171], [3.532, 10.365, 9.171], [0.706, 8.983, 9.171], [1.413, 11.056, 9.146], [5.652, 9.674, 9.146], [2.826, 8.292, 9.146], [0.0, 13.82, 9.146], [4.239, 12.438, 9.146], [1.413, 4.146, 9.146], [5.652, 2.764, 9.146], [2.826, 1.382, 9.146], [0.0, 6.91, 9.146], [4.239, 5.528, 9.146], [0.0, 0.0, 7.098], [4.239, 12.438, 7.098], [1.413, 11.056, 7.098], [5.652, 2.764, 7.098], [2.826, 1.382, 7.098], [0.0, 6.91, 7.098], [4.239, 5.528, 7.098], [1.413, 4.146, 7.098], [5.652, 9.674, 7.098], [2.826, 8.292, 7.098], [3.532, 10.365, 7.003], [0.706, 8.983, 7.003], [4.946, 7.601, 7.003], [2.12, 13.129, 7.003], [6.358, 11.747, 7.003], [3.532, 3.455, 7.003], [0.706, 2.073, 7.003], [4.946, 0.691, 7.003], [2.12, 6.219, 7.003], [6.358, 4.837, 7.003]]}}, {"contact_thickness": "6 planes", "contact_strains": [0.0341, 0.0115], "area_A2": 97.64, "weight": 0.5, "values": {"electron_barrier_eV": 1.908, "hole_barrier_eV": 0.492, "work_function_of_slab_underside_eV": 4.676, "vacuum_level_change_on_adding_sheet_eV": 0.556, "rigid_work_of_separation_J_per_m2": 1.309, "spacing_between_outer_planes_A": 2.437}, "largest_force_eV_per_A": 0.039, "structure_from_learned_potential": {"cell_A": [[7.065, 0.0, 0.0], [0.0, 13.82, 0.0], [0.0, 0.0, 30.603]], "symbols": ["Ge", "Ge", "S", "S", "Ge", "Ge", "S", "S", "Ge", "Ge", "S", "S", "Ge", "Ge", "S", "S", "Ge", "Ge", "S", "S", "Ge", "Ge", "S", "S", "Ti", "Ti", "Ti", "Ti", "Ti", "Ti", "Ti", "Ti", "Ti", "Ti", "C", "C", "C", "C", "C", "C", "C", "C", "C", "C", "Ti", "Ti", "Ti", "Ti", "Ti", "Ti", "Ti", "Ti", "Ti", "Ti", "C", "C", "C", "C", "C", "C", "C", "C", "C", "C", "Ti", "Ti", "Ti", "Ti", "Ti", "Ti", "Ti", "Ti", "Ti", "Ti", "C", "C", "C", "C", "C", "C", "C", "C", "C", "C", "Ti", "Ti", "Ti", "Ti", "Ti", "Ti", "Ti", "Ti", "Ti", "Ti", "C", "C", "C", "C", "C", "C", "C", "C", "C", "C", "Ti", "Ti", "Ti", "Ti", "Ti", "Ti", "Ti", "Ti", "Ti", "Ti", "C", "C", "C", "C", "C", "C", "C", "C", "C", "C", "Ti", "Ti", "Ti", "Ti", "Ti", "Ti", "Ti", "Ti", "Ti", "Ti", "C", "C", "C", "C", "C", "C", "C", "C", "C", "C"], "positions_A": [[-0.213, 0.203, 20.369], [1.522, 3.201, 22.663], [-0.135, 1.367, 22.408], [1.599, 3.861, 20.328], [-0.429, 5.21, 19.837], [2.67, 7.811, 22.742], [0.472, 7.182, 23.11], [2.454, 8.047, 20.294], [0.796, 9.553, 19.649], [1.528, 12.456, 23.573], [-0.34, 10.9, 23.603], [1.548, 12.665, 21.127], [3.118, 0.48, 20.394], [5.236, 3.036, 22.75], [3.301, 1.621, 22.591], [5.192, 3.379, 20.408], [3.541, 5.203, 20.308], [5.918, 8.728, 22.898], [3.629, 5.6, 22.514], [5.826, 9.017, 20.449], [3.591, 10.336, 19.938], [4.928, 12.418, 23.464], [3.236, 10.887, 23.556], [4.874, 12.792, 20.796], [5.622, 2.741, 17.707], [2.826, 1.378, 17.691], [0.014, 0.049, 17.678], [4.196, 5.544, 17.669], [1.455, 4.104, 17.689], [5.634, 9.662, 17.684], [2.859, 8.215, 17.712], [-0.003, 6.914, 17.64], [4.299, 12.498, 17.689], [1.376, 11.162, 17.68], [2.134, 13.127, 17.766], [6.375, 11.757, 17.753], [3.566, 10.362, 17.911], [0.707, 2.066, 17.717], [4.954, 0.7, 17.743], [2.107, 6.207, 17.715], [6.369, 4.831, 17.82], [3.525, 3.45, 17.711], [0.675, 8.96, 17.747], [4.919, 7.578, 17.71], [0.706, 2.073, 15.586], [4.946, 0.691, 15.586], [2.12, 13.129, 15.586], [6.358, 4.837, 15.586], [3.532, 3.455, 15.586], [0.706, 8.983, 15.586], [4.946, 7.601, 15.586], [2.12, 6.219, 15.586], [6.358, 11.747, 15.586], [3.532, 10.365, 15.586], [4.239, 12.438, 15.616], [1.413, 11.056, 15.616], [5.652, 9.674, 15.616], [2.826, 1.382, 15.616], [0.0, 0.0, 15.616], [4.239, 5.528, 15.616], [1.413, 4.146, 15.616], [5.652, 2.764, 15.616], [2.826, 8.292, 15.616], [0.0, 6.91, 15.616], [2.826, 1.382, 13.451], [0.0, 0.0, 13.451], [4.239, 12.438, 13.451], [1.413, 4.146, 13.451], [5.652, 2.764, 13.451], [2.826, 8.292, 13.451], [0.0, 6.91, 13.451], [4.239, 5.528, 13.451], [1.413, 11.056, 13.451], [5.652, 9.674, 13.451], [6.358, 11.747, 13.457], [3.532, 10.365, 13.457], [0.706, 8.983, 13.457], [4.946, 0.691, 13.457], [2.12, 13.129, 13.457], [6.358, 4.837, 13.457], [3.532, 3.455, 13.457], [0.706, 2.073, 13.457], [4.946, 7.601, 13.457], [2.12, 6.219, 13.457], [4.946, 0.691, 11.302], [2.12, 13.129, 11.302], [6.358, 11.747, 11.302], [3.532, 3.455, 11.302], [0.706, 2.073, 11.302], [4.946, 7.601, 11.302], [2.12, 6.219, 11.302], [6.358, 4.837, 11.302], [3.532, 10.365, 11.302], [0.706, 8.983, 11.302], [1.413, 11.056, 11.299], [5.652, 9.674, 11.299], [2.826, 8.292, 11.299], [0.0, 13.82, 11.299], [4.239, 12.438, 11.299], [1.413, 4.146, 11.299], [5.652, 2.764, 11.299], [2.826, 1.382, 11.299], [0.0, 6.91, 11.299], [4.239, 5.528, 11.299], [0.0, 0.0, 9.164], [4.239, 12.438, 9.164], [1.413, 11.056, 9.164], [5.652, 2.764, 9.164], [2.826, 1.382, 9.164], [0.0, 6.91, 9.164], [4.239, 5.528, 9.164], [1.413, 4.146, 9.164], [5.652, 9.674, 9.164], [2.826, 8.292, 9.164], [3.532, 10.365, 9.153], [0.706, 8.983, 9.153], [4.946, 7.601, 9.153], [2.12, 13.129, 9.153], [6.358, 11.747, 9.153], [3.532, 3.455, 9.153], [0.706, 2.073, 9.153], [4.946, 0.691, 9.153], [2.12, 6.219, 9.153], [6.358, 4.837, 9.153], [2.12, 13.129, 7.092], [6.358, 11.747, 7.092], [3.532, 10.365, 7.092], [0.706, 2.073, 7.092], [4.946, 0.691, 7.092], [2.12, 6.219, 7.092], [6.358, 4.837, 7.092], [3.532, 3.455, 7.092], [0.706, 8.983, 7.092], [4.946, 7.601, 7.092], [5.652, 9.674, 7.0], [2.826, 8.292, 7.0], [0.0, 6.91, 7.0], [4.239, 12.438, 7.0], [1.413, 11.056, 7.0], [5.652, 2.764, 7.0], [2.826, 1.382, 7.0], [0.0, 0.0, 7.0], [4.239, 5.528, 7.0], [1.413, 4.146, 7.0]]}, "structure_after_dft": {"cell_A": [[7.065, 0.0, 0.0], [0.0, 13.82, 0.0], [0.0, 0.0, 30.603]], "symbols": ["Ge", "Ge", "S", "S", "Ge", "Ge", "S", "S", "Ge", "Ge", "S", "S", "Ge", "Ge", "S", "S", "Ge", "Ge", "S", "S", "Ge", "Ge", "S", "S", "Ti", "Ti", "Ti", "Ti", "Ti", "Ti", "Ti", "Ti", "Ti", "Ti", "C", "C", "C", "C", "C", "C", "C", "C", "C", "C", "Ti", "Ti", "Ti", "Ti", "Ti", "Ti", "Ti", "Ti", "Ti", "Ti", "C", "C", "C", "C", "C", "C", "C", "C", "C", "C", "Ti", "Ti", "Ti", "Ti", "Ti", "Ti", "Ti", "Ti", "Ti", "Ti", "C", "C", "C", "C", "C", "C", "C", "C", "C", "C", "Ti", "Ti", "Ti", "Ti", "Ti", "Ti", "Ti", "Ti", "Ti", "Ti", "C", "C", "C", "C", "C", "C", "C", "C", "C", "C", "Ti", "Ti", "Ti", "Ti", "Ti", "Ti", "Ti", "Ti", "Ti", "Ti", "C", "C", "C", "C", "C", "C", "C", "C", "C", "C", "Ti", "Ti", "Ti", "Ti", "Ti", "Ti", "Ti", "Ti", "Ti", "Ti", "C", "C", "C", "C", "C", "C", "C", "C", "C", "C"], "positions_A": [[-0.125, 0.233, 20.449], [1.566, 3.166, 22.736], [-0.086, 1.394, 22.506], [1.601, 3.821, 20.347], [-0.378, 5.212, 19.898], [2.462, 7.759, 22.741], [0.343, 6.874, 22.883], [2.404, 8.101, 20.275], [0.715, 9.655, 19.709], [1.627, 12.268, 23.59], [-0.203, 10.656, 23.413], [1.637, 12.68, 21.178], [3.231, 0.495, 20.501], [5.273, 3.063, 22.798], [3.368, 1.592, 22.675], [5.211, 3.39, 20.43], [3.545, 5.2, 20.305], [5.815, 8.518, 22.884], [3.722, 5.743, 22.495], [5.74, 8.878, 20.39], [3.646, 10.276, 19.99], [5.107, 12.24, 23.448], [3.352, 10.734, 23.459], [4.998, 12.745, 20.898], [5.629, 2.764, 17.694], [2.841, 1.366, 17.672], [-0.002, 0.046, 17.67], [4.198, 5.55, 17.65], [1.451, 4.097, 17.673], [5.638, 9.641, 17.657], [2.821, 8.234, 17.684], [-0.012, 6.898, 17.636], [4.276, 12.475, 17.664], [1.38, 11.137, 17.659], [2.134, 13.133, 17.738], [6.374, 11.755, 17.741], [3.55, 10.351, 17.899], [0.71, 2.06, 17.71], [4.951, 0.686, 17.728], [2.109, 6.196, 17.704], [6.367, 4.825, 17.807], [3.532, 3.433, 17.7], [0.666, 8.957, 17.74], [4.913, 7.569, 17.682], [0.706, 2.073, 15.572], [4.946, 0.691, 15.572], [2.12, 13.129, 15.572], [6.358, 4.837, 15.572], [3.532, 3.455, 15.572], [0.706, 8.983, 15.572], [4.946, 7.601, 15.572], [2.12, 6.219, 15.572], [6.358, 11.747, 15.572], [3.532, 10.365, 15.572], [4.239, 12.438, 15.6], [1.413, 11.056, 15.6], [5.652, 9.674, 15.6], [2.826, 1.382, 15.6], [0.0, 0.0, 15.6], [4.239, 5.528, 15.6], [1.413, 4.146, 15.6], [5.652, 2.764, 15.6], [2.826, 8.292, 15.6], [0.0, 6.91, 15.6], [2.826, 1.382, 13.446], [0.0, 0.0, 13.446], [4.239, 12.438, 13.446], [1.413, 4.146, 13.446], [5.652, 2.764, 13.446], [2.826, 8.292, 13.446], [0.0, 6.91, 13.446], [4.239, 5.528, 13.446], [1.413, 11.056, 13.446], [5.652, 9.674, 13.446], [6.358, 11.747, 13.456], [3.532, 10.365, 13.456], [0.706, 8.983, 13.456], [4.946, 0.691, 13.456], [2.12, 13.129, 13.456], [6.358, 4.837, 13.456], [3.532, 3.455, 13.456], [0.706, 2.073, 13.456], [4.946, 7.601, 13.456], [2.12, 6.219, 13.456], [4.946, 0.691, 11.313], [2.12, 13.129, 11.313], [6.358, 11.747, 11.313], [3.532, 3.455, 11.313], [0.706, 2.073, 11.313], [4.946, 7.601, 11.313], [2.12, 6.219, 11.313], [6.358, 4.837, 11.313], [3.532, 10.365, 11.313], [0.706, 8.983, 11.313], [1.413, 11.056, 11.301], [5.652, 9.674, 11.301], [2.826, 8.292, 11.301], [0.0, 13.82, 11.301], [4.239, 12.438, 11.301], [1.413, 4.146, 11.301], [5.652, 2.764, 11.301], [2.826, 1.382, 11.301], [0.0, 6.91, 11.301], [4.239, 5.528, 11.301], [0.0, 0.0, 9.186], [4.239, 12.438, 9.186], [1.413, 11.056, 9.186], [5.652, 2.764, 9.186], [2.826, 1.382, 9.186], [0.0, 6.91, 9.186], [4.239, 5.528, 9.186], [1.413, 4.146, 9.186], [5.652, 9.674, 9.186], [2.826, 8.292, 9.186], [3.532, 10.365, 9.159], [0.706, 8.983, 9.159], [4.946, 7.601, 9.159], [2.12, 13.129, 9.159], [6.358, 11.747, 9.159], [3.532, 3.455, 9.159], [0.706, 2.073, 9.159], [4.946, 0.691, 9.159], [2.12, 6.219, 9.159], [6.358, 4.837, 9.159], [2.12, 13.129, 7.112], [6.358, 11.747, 7.112], [3.532, 10.365, 7.112], [0.706, 2.073, 7.112], [4.946, 0.691, 7.112], [2.12, 6.219, 7.112], [6.358, 4.837, 7.112], [3.532, 3.455, 7.112], [0.706, 8.983, 7.112], [4.946, 7.601, 7.112], [5.652, 9.674, 7.014], [2.826, 8.292, 7.014], [0.0, 6.91, 7.014], [4.239, 12.438, 7.014], [1.413, 11.056, 7.014], [5.652, 2.764, 7.014], [2.826, 1.382, 7.014], [0.0, 0.0, 7.014], [4.239, 5.528, 7.014], [1.413, 4.146, 7.014]]}}], "notes_on_the_results": {"notes": ["in the first cell, the atoms of the sheet's lowest plane lie from 2.00 to 2.81 Å over the contact's top plane, and the barriers are means over places that differ by up to 0.47 eV", "in the second cell, the atoms of the sheet's lowest plane lie from 2.00 to 2.80 Å over the contact's top plane, and the barriers are means over places that differ by up to 0.50 eV", "a bond in the sheet has changed by over 10%, so the barriers only say where the free sheet's edges would lie"]}, "run_times": ["starting structure from the learned potential PET-MAD, 2 runs (124 to 144 atoms): 91 to 154 s each on 16 vCPUs (AMD EPYC).", "r²SCAN+rVV10 relaxation in our DFT code, 2 runs (124 to 144 atoms): 250 to 1,057 s each on 60 vCPUs (AMD EPYC).", "r²SCAN+rVV10 single point in our DFT code, 2 runs (124 to 144 atoms): 207 to 403 s each on 60 vCPUs (AMD EPYC).", "r²SCAN+rVV10 single points on the whole and its two parts in our DFT code, 2 runs (124 to 144 atoms): 189 to 203 s each on 60 vCPUs (AMD EPYC, Intel Xeon)."]}